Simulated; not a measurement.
{"material": "amorphous In₁₆Te₈₄", "family": "selector and phase-change alloys", "design": {"base": "Te", "second": "In", "second_percent": 16, "third": null, "third_percent": 0, "fourth": null, "fourth_percent": 0}, "nominal_atomic_percent": {"In": 16.0, "Te": 84.0}, "method": "One cell of this glass. A learned potential (a NEP) made a melt of about 100 atoms at 1400 K. The DFT code then cooled it on r²SCAN+rVV10's own forces, from 1200 to 300 K at 14 K/ps under 0.3 GPa, at Γ, with large-core PAW datasets, a cutoff of 300 eV, a smearing of 0.15 eV, steps of 12 fs and a loose convergence of the electrons. It then relaxed the atoms and the volume at 0 K, with its usual datasets. One cell's values scatter about the glass's. The load was chosen to bring six trial glasses near their measured densities when a learned potential cooled them. So fast a quench leaves more disorder than a real glass has, and the composition may really crystallise or unmix. The DFT code calculated the cells in r²SCAN+rVV10 at Γ, without spin. A cell counts as relaxed if no force is over 0.15 eV/Å. A learned potential proposes how the ions follow a strain or a field, and directions in which it slides are pinned. That can leave one cell's modulus a fifth too high. The moduli are Voigt's averages, an upper bound. Neighbours are counted within 0.4 Å of the sum of their covalent radii but not across four-membered rings, and their means are over the atoms. The mean bond length averages each kind of bond's median. The formation energy is from the elements' crystals, in the same build and at the same cutoff but on their own k-meshes, with no correction. The electrons' responses are plain r²SCAN's. ε∞ and the Born charges are by perturbation theory, on a shifted 2×2×2 mesh. The spectrum is the DFT code's, of independent electrons on a 2×2×2 mesh, with the empty bands raised by HSE06's shift. Tauc's line is fitted where α is 100,000 to 400,000 per cm. The index is at 1550 nm, from that spectrum alone. The index leaves out the defects' absorption, below the Tauc gap or under 0.25 eV in r²SCAN. From that cut up to the foot of the range of Tauc's fit, or to 0.2 eV above the cut if that is higher, ε₂ is capped by a curve of Tauc's form, (1 − cut/E)², which is scaled to meet the spectrum there, so that ε₂ falls to zero with no step. That shape is a choice. The cut, and the share of ε₂ that the cap keeps, are the whole glass's. A nearly gapless cell's index can be a fifth from the others'. In plain r²SCAN this cell's gap is 0.72 eV at Γ, but 0.63 eV on the spectrum's mesh, so a gap at Γ overstates its band gap.", "check_against_measurements": "None of these values has been checked against measurements.", "atoms_in_the_cell": {"In": 16, "Te": 84}, "density_g_per_cm3": 5.643, "youngs_modulus_gpa": null, "mean_coordination": 2.78, "mean_bond_length_angstrom": 2.849, "formation_energy_ev_per_atom": -0.048, "static_dielectric_constant": 32.368, "refractive_index": 4.144, "tauc_gap_ev": 0.843, "bulk_modulus_gpa": null, "shear_modulus_gpa": null, "electronic_dielectric_constant": 15.362, "hse06_gap_between_levels_at_gamma_ev": 1.04, "failures": [], "structure_relaxed_by_dft": {"cubic_cell_side_angstrom": 15.46, "positions_angstrom": {"In": [[14.427, 12.67, 4.767], [10.783, 10.584, 11.583], [15.19, 3.488, 9.512], [8.881, 13.725, 12.907], [13.113, 3.074, 1.15], [8.734, 3.458, 0.611], [3.166, 9.374, 6.592], [11.409, 6.142, 3.416], [3.258, 10.024, 14.847], [7.295, 6.361, 7.4], [0.517, 1.195, 4.105], [12.683, 13.838, 1.268], [8.032, 4.57, 11.695], [8.414, 14.978, 2.035], [5.931, 2.446, 8.147], [11.934, 9.319, 0.544]], "Te": [[9.595, 10.086, 1.813], [8.177, 11.568, 11.241], [15.369, 11.164, 6.996], [5.548, 8.647, 5.235], [5.107, 2.348, 10.963], [6.859, 14.171, 8.659], [9.6, 8.413, 6.386], [3.694, 12.122, 9.373], [9.066, 7.83, 3.409], [6.626, 8.439, 9.285], [2.12, 5.72, 4.699], [2.004, 6.035, 8.605], [4.956, 14.815, 11.261], [1.693, 2.277, 11.216], [9.846, 4.786, 13.776], [12.632, 2.499, 8.864], [10.9, 14.171, 9.358], [0.944, 13.536, 12.461], [6.779, 12.884, 0.854], [12.974, 9.647, 6.288], [3.74, 5.663, 13.716], [15.02, 3.592, 3.061], [1.444, 2.791, 13.942], [4.357, 13.852, 15.094], [13.328, 5.195, 14.771], [15.103, 7.006, 7.603], [10.466, 12.574, 14.921], [4.941, 4.817, 7.099], [6.717, 0.027, 13.384], [13.374, 7.134, 1.713], [13.411, 13.013, 9.836], [15.4, 14.291, 2.725], [4.544, 10.366, 12.371], [10.721, 3.476, 2.624], [11.175, 8.354, 13.378], [0.773, 8.746, 15.247], [9.455, 8.295, 9.532], [15.13, 15.176, 10.636], [0.149, 7.053, 11.932], [9.401, 0.888, 15.235], [3.237, 2.049, 4.553], [9.344, 5.278, 9.215], [8.037, 1.652, 11.026], [4.464, 3.519, 0.033], [4.743, 1.045, 2.414], [7.2, 1.456, 3.616], [13.595, 5.609, 10.752], [5.519, 8.87, 0.611], [4.911, 0.092, 7.186], [13.049, 0.727, 14.969], [0.817, 8.157, 5.332], [10.703, 0.099, 11.703], [11.728, 5.568, 6.17], [8.779, 2.434, 8.324], [13.982, 11.361, 0.652], [6.159, 12.86, 5.094], [8.521, 7.445, 13.784], [8.497, 4.935, 5.19], [1.51, 11.282, 10.869], [10.558, 11.114, 6.467], [12.666, 14.178, 6.393], [2.419, 12.318, 0.732], [13.517, 10.391, 3.473], [13.179, 3.381, 12.443], [11.632, 0.628, 4.642], [1.693, 2.694, 7.577], [3.163, 8.483, 9.262], [6.426, 10.555, 7.092], [14.18, 9.447, 12.356], [15.427, 0.601, 6.822], [10.644, 13.704, 3.269], [0.441, 0.453, 14.973], [12.819, 9.471, 9.913], [5.832, 4.733, 4.275], [1.53, 6.168, 0.445], [6.511, 5.013, 1.282], [12.474, 12.51, 12.769], [3.29, 6.849, 2.506], [6.034, 11.007, 2.87], [13.193, 3.086, 6.173], [5.396, 5.424, 11.301], [6.966, 10.139, 13.833], [8.496, 13.816, 6.232], [2.742, 12.199, 6.75]]}}, "notes_on_the_results": {"why_null": "Values of youngs_modulus_gpa, bulk_modulus_gpa and shear_modulus_gpa that aren't known to be sound are left out."}, "run_times": ["melt and quench on a learned NEP in LAMMPS, and an anneal on PET-MAD-S 1.6, of which only 4 hot melts are used here, 6 runs (100 atoms): 605 to 1,158 s each on 4 vCPUs (AMD EPYC, Intel Xeon).", "r²SCAN+rVV10 dynamics in the DFT code, for one of a quench's four stages, 16 runs (100 atoms): 154 to 228 s each on one H100.", "r²SCAN+rVV10 relaxation, 4 runs (100 atoms): 133 to 587 s each on 8 vCPUs (AMD EPYC, Intel Xeon).", "r²SCAN optical spectrum and HSE06 levels in the DFT code, 4 runs (100 atoms): 193 to 323 s each on 16 vCPUs (AMD EPYC, Intel Xeon).", "r²SCAN+rVV10 elastic constants in the DFT code, with the ions' moves proposed by the learned potential PET-MAD-S 1.6, 4 runs (100 atoms): 214 to 312 s each on 16 vCPUs (AMD EPYC, Intel Xeon).", "r²SCAN response to a field in the DFT code, 3 runs (100 atoms): 26 to 36 s each on one H100.", "r²SCAN+rVV10 force constants in the DFT code, along moves proposed by the learned potential PET-MAD-S 1.6, 3 runs (100 atoms): 223 to 344 s each on 16 vCPUs (Intel Xeon)."]}